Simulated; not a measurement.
{"formula": "CsHBr2", "space_group": "I4/mcm", "property": "refractive index and optical absorption", "method": {"name": "r²SCAN+rVV10 by independent particles, moved to HSE06's gap, without excitons, local fields, phonons or spin–orbit coupling", "program": "dft", "known_error": "In our tests on 54 crystals with direct gaps over 1.2 eV, it missed the refractive index measured below the gap by 3% on average, while Abbe numbers were about a quarter too high, and absorption near the edge was often only half the measured."}, "notes": ["The onsets rest on HSE06's gap, which is too narrow in such halides, and leave out excitons, which lower a real edge and so take back part of that error. In our tests on five, that gap lay from 1.5 eV under the measured edge of absorption to 0.3 above it.", "The remaining notes are on the crystal's structure and ground state.", "The gap of a halide in r²SCAN+rVV10 is typically 25 to 35% too narrow, by our tests."], "caution": "Some of these results are doubtful; see the notes after them.", "values": {"refractive_index_at_long_wavelengths": 1.71, "electronic_permittivity": 2.91, "refractive_index_at_589_nm": 1.74, "refractive_index_at_589_nm_by_polarisation": {"across c": 1.78, "along c": 1.64}, "birefringence_at_long_wavelengths": 0.131, "birefringence_at_589_nm": 0.144, "abbe_number": 34, "onset_of_direct_absorption_at_1_per_μm_eV": 5.86, "onset_above_band_gap_eV": 0.03, "onset_of_direct_absorption_at_10_per_μm_eV": 6.47, "direct_absorption_at_589_nm_per_μm": 0, "efficiency_of_an_ideal_solar_cell_0.5_μm_thick_by_direct_absorption_percent": 0.0}, "structure": {"cell": {"a": 7.672, "c": 9.067}, "sites": [["Cs", "4a", 0, 0, 0.25], ["H", "4d", 0, 0.5, 0], ["Br", "8h", 0.1569, 0.6569, 0]], "relaxed_in": "r²SCAN+rVV10", "starting_structure": "a calculated one, made by putting other elements into a structure from the Materials Project or the Crystallography Open Database and relaxing it with the learned potential PET-OMat"}, "ground_state": {"method": "r²SCAN+rVV10", "program": "dft", "energy_above_hull_meV_per_atom": 5, "magnetic_order": "none"}, "notes_on_the_results": {"notes": ["Every transition is moved up by 0.59 eV, which makes the least direct gap 5.83 eV, as in HSE06. That is also its band gap.", "The transition across r²SCAN+rVV10's least direct gap, at Γ, is allowed: its Kane energy 2|p|²/m is 5.03 eV, as a mean over polarisations (7.6 across c and 0.00 along c). That is summed over the 2 transitions within about 0.03 eV of the lowest.", "Some polarisation reaches 1 per μm at 5.84 eV, and at 6.45 eV all of them do, a spread of 0.60 eV. By axis, it is first reached at 5.84 eV across c and 6.45 eV along c.", "Up to 13 eV, the mean ε₂, smoothed by 0.1 eV, has peaks of 6.3 at 7.4 eV and 3.5 at 8.7 eV.", "Spin–orbit coupling, which is left out, narrows the least direct gap by 0.19 eV, and may move the onsets by as much.", "The remaining notes are on the crystal's structure and ground state.", "The crystal lies 5 meV per atom above another structure of this formula, one from our own calculations in space group Pnma."]}, "run_times": {"this_property": ["HSE06 single point with band energies (8 atoms, 3×3×3 k-mesh, bands at 4 k-points): 10 s on 16 vCPUs (Intel Xeon).", "r²SCAN+rVV10 single point with independent-particle optics (8 atoms, 75 k-points, 71 bands, k·p interpolation between the k-points): 19 s on 4 vCPUs (AMD EPYC).", "r²SCAN+rVV10 single point with independent-particle optics (8 atoms, 75 k-points, 1 k-point for the optics, 26 empty bands): 11 s on 4 vCPUs (AMD EPYC).", "Together these used 4.7 vCPU-minutes."]}}